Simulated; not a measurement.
{"formula": "Y3Ga8Al3", "space_group": "Immm", "property": "Bader charges", "method": {"name": "r²SCAN, with Bader's analysis of the density", "program": "our DFT code", "known_error": "In our tests on over 100 crystals, our DFT code's and VASP's mean charges of an element differed by 0.01 e in the median, and by about 0.3 e at most, in perchlorates, where our DFT code's match a calculation with all the electrons."}, "notes": ["Sites are numbered by element in the order of the structure's list, and are given only where an element's atoms differ by 0.05 e or more.", "A Bader charge is not an oxidation state: in a salt it's usually smaller, and in an alloy it also counts how the atoms share the space.", "Our own script averages the atoms' charges, and gives any maximum of the density on a bond between two like atoms of a non-metal or metalloid to those atoms.", "Electrons between the atoms, as in an electride, count as an atom's unless the density has a maximum there."], "structure": {"cell": {"a": 4.17, "b": 9.7, "c": 12.932}, "sites": [["Y", "2a", 0, 0, 0], ["Y", "4i", 0, 0, 0.3164], ["Ga", "8l", 0, 0.2777, 0.1369], ["Ga", "8l", 0, 0.371, 0.3339], ["Al", "2d", 0.5, 0, 0.5], ["Al", "4h", 0, 0.2159, 0.5]], "relaxed_in": "r²SCAN", "starting_structure": "a calculated one from the Alexandria database"}, "values": {"mean_charges_e": {"Y": 1.55, "Ga": -0.77, "Al": 0.49}, "charges_of_unlike_sites_e": {"Ga1": -0.81, "Ga2": -0.73, "Al1": 0.26, "Al2": 0.61}, "mean_basin_volumes_Å3": {"Y": 16.5, "Ga": 20.9, "Al": 15.0}}, "ground_state": {"method": "r²SCAN", "program": "our DFT code", "energy_above_hull_meV_per_atom": 29, "magnetic_order": "none"}, "run_times": {"this_property": ["Our DFT code, r²SCAN single point with Bader charges (14 atoms, 375 k-points): 13 s on 16 vCPUs (AMD EPYC)."]}}